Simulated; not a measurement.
{"formula": "RbCuPaTe3", "space_group": "Cmcm", "property": "effective masses", "method": {"name": "r²SCAN+rVV10 without spin–orbit coupling or phonons, as the bare bands' conductivity masses, averaged over each edge's carriers at 300 K", "program": "The DFT code and BoltzTraP2 26.3.1"}, "notes": ["A carrier's mass is the harmonic mean over directions.", "The distance to the next band is the least at one k-point, among the states within 0.1 eV of the edge.", "The masses are averaged over magnetic domains.", "The moments are held in their order, which a real crystal may have lost at 300 K. Another order, even of nearly the same energy, can halve or double a heavy mass.", "Values are capped at 50 mₑ. A heavier mass is only rough, and the interpolation's noise can make it far too light.", "In reality an actinide's 5f bands are much changed by spin–orbit coupling and by correlation, which are left out, so the figures for any edge that is made of them are only a rough guide.", "The remaining notes are on the crystal's structure and ground state.", "Few compounds of Pa have been made, so a missing competing phase is likelier than usual.", "A partly filled 5f shell has several states in r²SCAN, and a calculation can end in one that is up to 0.1 eV per atom above the lowest, with another gap and another ranking of the magnetic orders.", "With moments on an open 5f shell, the gap in r²SCAN+rVV10 was typically one to two thirds of HSE06's in our tests, both without spin–orbit coupling, which may narrow them.", "With spin–orbit coupling a gap in r²SCAN+rVV10 is usually too narrow, so it needn't be nearer the real one than the gap without.", "r²SCAN+rVV10 can choose the wrong magnetic order, or give one to a crystal that really has none."], "caution": "Some of these results are doubtful; see the notes after them.", "values": {"electron_mass_mₑ": 6.6, "electron_masses_by_direction_mₑ": {"along a": 3.9, "along b": 9.7, "along c": 10}, "electron_density_of_states_mass_mₑ": 9.7, "effective_density_of_conduction_states_at_300_K_per_cm3": 7.5e+20, "distance_to_the_next_conduction_band_of_its_spin_eV": 0.0, "hole_mass_mₑ": "over 50", "hole_masses_by_direction_mₑ": {"along a": 46, "along c": "over 50", "along b": "over 50"}, "hole_density_of_states_mass_mₑ": 23, "effective_density_of_valence_states_at_300_K_per_cm3": 2.8e+21, "distance_to_the_next_valence_band_of_its_spin_eV": 0.0}, "structure": {"cell": {"a": 4.387, "b": 15.866, "c": 11.489}, "sites": [["Rb", "4c", 0, 0.2548, 0.25], ["Cu", "4c", 0, 0.5327, 0.25], ["Pa", "4a", 0, 0, 0], ["Te", "4c", 0, 0.9357, 0.25], ["Te", "8f", 0, 0.371, 0.5639]], "relaxed_in": "r²SCAN+rVV10", "starting_structure": "a calculated one from the Open Quantum Materials Database"}, "ground_state": {"method": "r²SCAN+rVV10", "program": "dft", "energy_above_hull_meV_per_atom": 0, "magnetic_order": "antiferromagnetic"}, "notes_on_the_results": {"notes": ["Holes: 46.4 mₑ along a, 180 along c and 710 along b, with a harmonic mean of 110. Their density-of-states mass, with all bands and valleys, is 23.1 mₑ. At the edge's own wavevector, the next band of its spin lies 0.01 eV lower. Among the states within 0.1 eV of the edge, that vertical distance falls to zero.", "HSE06 puts a band edge in another valley, so the masses may differ from these.", "The gap of these bands, 0.75 eV, is well under HSE06's, 1.80, so their edges may be other states than the real ones, or have other shapes.", "The magnetic cell is twice as large as the crystal's primitive cell. That folds the bands, so the next band can be the same one, brought from another wavevector.", "The remaining notes are on the crystal's structure and ground state.", "The ground state's moments on protactinium are the spins alone, without the orbital moments that spin–orbit coupling brings. The real moments on protactinium, and their order, may be quite different, or they may vanish.", "The ground state's band edges weren't searched for again with spin–orbit coupling, so its gap with that may be too wide."], "on_the_method": {"known_error": "We have no test on magnets or on bands as narrow as its electrons' and holes', whose masses depend strongly on the functional, and whose real carriers often hop as small polarons."}}, "run_times": {"this_property": ["r²SCAN+rVV10 single point with band energies, 6 runs (24 atoms, 60 k-points, spin-polarised): from 2.1 min (bands at 26 k-points) to 8.6 min (bands at 320 k-points) on 16 vCPUs (Intel Xeon), summing to 33 min.", "BoltzTraP2, band interpolation and Boltzmann transport (24 atoms, 20 bands, 436 irreducible k-points): 5 s on 4 vCPUs (AMD EPYC).", "Together these used 8.7 vCPU-hours."]}}